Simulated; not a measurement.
{"material": "Al(111) on CaF₂(110) (fluorite structure)", "family": "metal films on oxides and halides", "design": {"metal": "Al(111)", "substrate": "CaF2(110)"}, "interface": "Al(111) on CaF₂(110) (fluorite structure)", "metal_structure": "fcc", "model": "A clean film on a clean face, at 0 K. It is strained to a common cell with at least six of its atoms to a layer, and never to a smaller one or a multiple of that, even where the two lattices match, so it usually meets the face at many different sites. The work of adhesion is the work to part them, or twice the metal's surface energy if that is less. The contact angle follows from it by the Young–Dupré equation.", "method": "r²SCAN+rVV10 with PAW at 450 eV, in the DFT code. The learned potential PET-MAD searched for the face's reconstruction and the film's placing, and DFT relaxed the lowest that it found, with the ceramic's lower half held and the film's outer layers rigid. There is no dipole correction. Each material's crystal and surface energy, and an insulator's band edges, were calculated once beforehand, and aren't among this design's timed runs.", "check_against_measurements": {"summary": "The work of adhesion was compared with published wetting, mostly read at second hand (Harding 1970, Ogino 1973, Li 1992, Gladkikh 2015, and others). Nearly all is of liquid drops, whose works were divided by 0.78, the median ratio of the liquids' measured tensions to the calculated surface energies. On 46 pairs, changes were 0.73 J/m² off, against 0.84 for predicting none, but changes of substrate alone were no better than predicting none, and Fe, Co and Ni on silica came out about 1 J/m² too low. So the least change is supported only for a change of metal. A single contact angle, fitted to all pairs, does better, at 0.60. Pairs that reacted in the laboratory were left out, though some are allowed here, such as Ti on MgO. The angle was not scored, and the height and the barrier are unchecked. Three pairs that were found later, on Y₂O₃ and BaTiO₃, were missed by 0.4 to 0.6 J/m², and leave those figures nearly as they are. Only 16 of the listed crystals were compared, so the rest are unchecked, as are films of Sb, Bi and compounds.", "properties": {"work of adhesion": {"bar": "missed, with an error in a change of 0.73 J/m² where at most 0.45 was allowed, and 73% of signs right where 80% were needed", "least_change_taken_as_resolved": "0.8 J/m²"}}, "failed": {"a work of adhesion's change between two substrates": "an error in a change of 0.68 J/m², against a bar of 0.45 and 0.60 for predicting no change"}}, "work_of_adhesion_J_per_m2": 0.43, "work_to_part_J_per_m2": 0.43, "work_to_part_before_sides_relax_J_per_m2": 1.1, "work_to_part_by_PET_MAD_J_per_m2": 0.5, "given_back_as_sides_relax_J_per_m2": {"film": 0.26, "ceramic": 0.42}, "contact_angle_degrees": 126, "metal_surface_energy_J_per_m2": 1.03, "ceramic_surface_energy_mean_of_both_faces_J_per_m2": 0.86, "first_layer_above_highest_ceramic_atom_angstrom": 2.31, "first_layer_to_nearest_ceramic_atom": {"Al–F": {"least_angstrom": 1.9, "mean_angstrom": 2.97, "film_atoms": 12, "film_atoms_near_the_least": 4, "near_means_within_angstrom": 0.35}, "Al–Ca": {"least_angstrom": 3.12, "mean_angstrom": 3.35, "film_atoms": 12, "film_atoms_near_the_least": 10, "near_means_within_angstrom": 0.35}}, "in_the_top_angstrom_of_a_cell_of_the_bare_face": "2 F and 1 Ca", "area_angstrom2": 83.0, "film_principal_strains": [0.0451, -0.04], "angle_as_laid_between_film_shortest_in_plane_bond_and_face_shortest_repeat_degrees": 27.9, "k_mesh": [5, 2, 1], "electron_barrier_with_HSE06_edges_eV": 2.79, "ceramic_HSE06_gap_on_its_mesh_eV": 9.53, "barrier_range_over_the_middle_atoms_eV": 0.38, "barrier_definition": "The bulk's HSE06 conduction edge, lined up on the electrostatic potential at the slab's middle atoms, less the slab's r²SCAN+rVV10 Fermi level. The range is the span of those atoms' line-ups. That span is between single sites of a thin, relaxed slab, and isn't the mean's error. In 173 test designs the innermost atoms alone moved the mean by at most about 0.25 eV.", "bulk_HSE06_and_r2SCAN_edges_seconds_on_16_CPUs": 4, "structure_relaxed_by_PET_MAD": {"cell_angstrom": [[0.0, 5.416, 0.0], [-15.319, 0.0, 0.0], [0.0, 0.0, 28.616]], "elements": ["F", "F", "F", "F", "F", "F", "F", "F", "Ca", "Ca", "Ca", "Ca", "F", "F", "F", "F", "F", "F", "F", "F", "Ca", "Ca", "Ca", "Ca", "F", "F", "F", "F", "F", "F", "F", "F", "Ca", "Ca", "Ca", "Ca", "F", "F", "F", "F", "F", "F", "F", "F", "Ca", "Ca", "Ca", "Ca", "F", "F", "F", "F", "F", "F", "F", "F", "Ca", "Ca", "Ca", "Ca", "Al", "Al", "Al", "Al", "Al", "Al", "Al", "Al", "Al", "Al", "Al", "Al", "Al", "Al", "Al", "Al", "Al", "Al", "Al", "Al", "Al", "Al", "Al", "Al", "Al", "Al", "Al", "Al", "Al", "Al", "Al", "Al", "Al", "Al", "Al", "Al", "Al", "Al", "Al", "Al", "Al", "Al", "Al", "Al", "Al", "Al", "Al", "Al"], "positions_angstrom": [[-9.575, 4.127, 5.501], [-5.745, 4.127, 5.501], [-1.915, 4.127, 5.501], [-13.404, 4.127, 5.501], [-9.575, 1.294, 5.5], [-5.745, 1.294, 5.5], [-1.915, 1.294, 5.5], [-13.404, 1.294, 5.5], [-11.49, 0.002, 5.657], [-7.66, 0.002, 5.657], [-3.83, 0.002, 5.657], [-0.0, 0.002, 5.657], [-11.49, 1.362, 7.443], [-7.66, 1.362, 7.443], [-3.83, 1.362, 7.443], [-0.0, 1.362, 7.443], [-11.49, 4.058, 7.443], [-7.66, 4.058, 7.443], [-3.83, 4.058, 7.443], [-0.0, 4.058, 7.443], [-9.574, 2.71, 7.361], [-5.745, 2.71, 7.361], [-1.915, 2.71, 7.361], [-13.404, 2.71, 7.361], [-9.574, 4.062, 9.341], [-5.745, 4.062, 9.341], [-1.915, 4.062, 9.341], [-13.404, 4.062, 9.341], [-9.574, 1.354, 9.341], [-5.745, 1.354, 9.341], [-1.915, 1.354, 9.341], [-13.404, 1.354, 9.341], [-11.489, 0.0, 9.342], [-7.66, 0.0, 9.342], [-3.83, 0.0, 9.342], [0.0, 0.0, 9.342], [-11.487, 1.429, 11.509], [-7.773, 1.357, 11.304], [-3.845, 1.319, 11.237], [0.11, 1.364, 11.319], [-11.488, 4.101, 11.238], [-7.548, 4.052, 11.318], [-3.822, 3.986, 11.517], [-0.105, 4.054, 11.3], [-9.567, 2.795, 11.221], [-5.753, 2.626, 11.21], [-1.903, 2.613, 11.231], [-13.412, 2.796, 11.219], [-9.589, 4.299, 13.018], [-5.947, 3.854, 13.703], [-1.5, 3.704, 13.729], [-13.388, 4.292, 13.013], [-9.281, 1.623, 13.708], [-5.761, 1.165, 13.025], [-1.951, 1.048, 12.999], [-13.656, 1.609, 13.711], [-11.492, -0.032, 13.208], [-7.664, 0.001, 13.139], [-3.892, 0.04, 13.21], [0.006, -0.006, 13.136], [-3.735, 4.86, 16.342], [-3.782, 7.556, 16.235], [-6.427, 6.295, 16.237], [-8.791, 4.577, 16.245], [-6.141, 8.993, 15.565], [-9.05, 7.303, 15.556], [-11.444, 5.962, 16.349], [-14.066, 4.568, 16.251], [-11.452, 8.68, 16.244], [-13.848, 7.294, 15.559], [-1.128, 6.211, 16.257], [-1.332, 8.893, 15.567], [-2.1, 4.737, 18.526], [-2.13, 7.468, 18.506], [-4.696, 6.144, 18.525], [-7.206, 4.731, 18.475], [-4.718, 8.84, 18.504], [-7.275, 7.468, 18.52], [-9.762, 6.072, 18.516], [-12.356, 4.674, 18.536], [-9.786, 8.759, 18.506], [-12.383, 7.397, 18.513], [-14.87, 6.078, 18.493], [-14.938, 8.756, 18.508], [-0.5, 4.731, 20.812], [-0.5, 7.44, 20.812], [-3.054, 6.085, 20.812], [-5.607, 4.731, 20.812], [-3.054, 8.794, 20.812], [-5.607, 7.44, 20.812], [-8.16, 6.085, 20.812], [-10.713, 4.731, 20.812], [-8.16, 8.794, 20.812], [-10.713, 7.44, 20.812], [-13.266, 6.085, 20.812], [-13.266, 8.794, 20.812], [-3.905, 4.731, 23.116], [-3.905, 7.439, 23.116], [-6.458, 6.085, 23.116], [-9.011, 4.731, 23.116], [-6.458, 8.793, 23.116], [-9.011, 7.439, 23.116], [-11.564, 6.085, 23.116], [-14.117, 4.731, 23.116], [-11.564, 8.793, 23.116], [-14.117, 7.439, 23.116], [-1.351, 6.085, 23.116], [-1.351, 8.793, 23.116]]}, "structure_relaxed_by_DFT": {"cell_angstrom": [[0.0, 5.416, 0.0], [-15.319, 0.0, 0.0], [0.0, 0.0, 28.616]], "elements": ["F", "F", "F", "F", "F", "F", "F", "F", "Ca", "Ca", "Ca", "Ca", "F", "F", "F", "F", "F", "F", "F", "F", "Ca", "Ca", "Ca", "Ca", "F", "F", "F", "F", "F", "F", "F", "F", "Ca", "Ca", "Ca", "Ca", "F", "F", "F", "F", "F", "F", "F", "F", "Ca", "Ca", "Ca", "Ca", "F", "F", "F", "F", "F", "F", "F", "F", "Ca", "Ca", "Ca", "Ca", "Al", "Al", "Al", "Al", "Al", "Al", "Al", "Al", "Al", "Al", "Al", "Al", "Al", "Al", "Al", "Al", "Al", "Al", "Al", "Al", "Al", "Al", "Al", "Al", "Al", "Al", "Al", "Al", "Al", "Al", "Al", "Al", "Al", "Al", "Al", "Al", "Al", "Al", "Al", "Al", "Al", "Al", "Al", "Al", "Al", "Al", "Al", "Al"], "positions_angstrom": [[-9.575, 4.127, 5.501], [-5.745, 4.127, 5.501], [-1.915, 4.127, 5.501], [-13.404, 4.127, 5.501], [-9.575, 1.294, 5.5], [-5.745, 1.294, 5.5], [-1.915, 1.294, 5.5], [-13.404, 1.294, 5.5], [-11.49, 0.002, 5.657], [-7.66, 0.002, 5.657], [-3.83, 0.002, 5.657], [-0.0, 0.002, 5.657], [-11.49, 1.362, 7.443], [-7.66, 1.362, 7.443], [-3.83, 1.362, 7.443], [-0.0, 1.362, 7.443], [-11.49, 4.058, 7.443], [-7.66, 4.058, 7.443], [-3.83, 4.058, 7.443], [-0.0, 4.058, 7.443], [-9.574, 2.71, 7.361], [-5.745, 2.71, 7.361], [-1.915, 2.71, 7.361], [-13.404, 2.71, 7.361], [-9.574, 4.062, 9.341], [-5.745, 4.062, 9.341], [-1.915, 4.062, 9.341], [-13.404, 4.062, 9.341], [-9.574, 1.354, 9.341], [-5.745, 1.354, 9.341], [-1.915, 1.354, 9.341], [-13.404, 1.354, 9.341], [-11.489, 0.0, 9.342], [-7.66, 0.0, 9.342], [-3.83, 0.0, 9.342], [0.0, 0.0, 9.342], [-11.484, 1.4, 11.441], [-7.766, 1.357, 11.242], [-3.842, 1.351, 11.181], [0.105, 1.36, 11.258], [-11.5, 4.063, 11.179], [-7.557, 4.052, 11.254], [-3.824, 4.014, 11.439], [-0.106, 4.055, 11.242], [-9.566, 2.786, 11.278], [-5.756, 2.637, 11.266], [-1.905, 2.625, 11.281], [-13.415, 2.779, 11.266], [-9.614, 4.431, 12.855], [-5.998, 3.752, 13.574], [-1.513, 3.658, 13.606], [-13.399, 4.37, 12.874], [-9.185, 1.738, 13.602], [-5.746, 1.049, 12.876], [-1.956, 0.963, 12.846], [-13.664, 1.663, 13.586], [-11.526, 0.001, 13.195], [-7.662, -0.006, 13.106], [-3.876, -0.004, 13.194], [-0.002, -0.003, 13.109], [-3.756, 4.761, 16.24], [-3.788, 7.478, 16.072], [-6.335, 6.167, 16.112], [-8.824, 4.673, 16.121], [-6.223, 8.859, 15.47], [-8.965, 7.411, 15.477], [-11.41, 6.058, 16.242], [-13.995, 4.65, 16.113], [-11.445, 8.757, 16.073], [-13.881, 7.373, 15.476], [-1.166, 6.147, 16.121], [-1.311, 8.827, 15.481], [-2.107, 4.734, 18.406], [-2.154, 7.472, 18.356], [-4.702, 6.108, 18.415], [-7.219, 4.733, 18.368], [-4.767, 8.794, 18.355], [-7.304, 7.474, 18.328], [-9.764, 6.083, 18.408], [-12.361, 4.71, 18.414], [-9.813, 8.761, 18.356], [-12.428, 7.44, 18.355], [-14.879, 6.084, 18.368], [-14.965, 8.759, 18.326], [-0.488, 4.732, 20.684], [-0.488, 7.44, 20.684], [-3.041, 6.086, 20.684], [-5.594, 4.732, 20.684], [-3.041, 8.794, 20.684], [-5.594, 7.44, 20.684], [-8.147, 6.086, 20.684], [-10.701, 4.732, 20.684], [-8.147, 8.794, 20.684], [-10.701, 7.44, 20.684], [-13.254, 6.086, 20.684], [-13.254, 8.794, 20.684], [-3.892, 4.731, 22.987], [-3.892, 7.44, 22.987], [-6.445, 6.086, 22.987], [-8.998, 4.731, 22.987], [-6.445, 8.794, 22.987], [-8.998, 7.44, 22.987], [-11.552, 6.086, 22.987], [-14.105, 4.731, 22.987], [-11.552, 8.794, 22.987], [-14.105, 7.44, 22.987], [-1.339, 6.086, 22.987], [-1.339, 8.794, 22.987]]}, "notes_on_the_results": {"warnings": ["The ceramic's top, from which the height is taken, is at its highest F, and 0.43 Å above the bare face's. Of the atoms in its outer 1 Å, 4 of 8 F have risen by 0.39 to 0.43 Å, 2 of 4 Ca have risen by 0.17 Å and 4 of 8 F have sunk by 0.30 to 0.33 Å. The rest have kept their heights within 0.1 Å."]}, "run_times": ["search of a film's placings with PET-MAD (108 atoms): 86 s on 16 vCPUs (Intel Xeon).", "r²SCAN+rVV10 relaxation of a slab, 5 runs (48 to 108 atoms): 28 to 587 s each on 16 vCPUs (AMD EPYC, Intel Xeon).", "r²SCAN+rVV10 levels of a slab (108 atoms): 44 s on 16 vCPUs (AMD EPYC)."]}